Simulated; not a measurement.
{"formula": "Ba2MnAs2", "space_group": "Ibam", "property": "electric field gradients and quadrupole couplings", "method": {"name": "r²SCAN+rVV10", "program": "dft", "known_error": "In our tests on 74 crystals, none a known magnet or with a U, 83 quadrupole couplings lay typically 10% from the measured ones, but small ones can be far off, and in four salts with nearly degenerate d orbitals Fe's Mössbauer splittings were mostly 1.6 to 3 times too large."}, "notes": ["The gradients are for atoms at rest. Vzz is the tensor's principal value of largest size. A coupling is the size of eQVzz/h, for the isotope's tabulated quadrupole moment Q (Stone, IAEA, INDC(NDS)-0833, 2021).", "The gradients are those of the magnetic state, whose order, uneven filling of the orbitals or slight distortion can give a site a gradient or an asymmetry that the structure's symmetry forbids. Where it makes a site's atoms differ, the largest is given. An NQR line leaves out the hyperfine field of that order, which would split it.", "The remaining notes are on the crystal's structure and ground state.", "Without a U, the gap in r²SCAN+rVV10 of a compound with moments on an open d shell can be several times too narrow.", "r²SCAN+rVV10 can choose the wrong magnetic order, or give one to a crystal that really has none."], "structure": {"cell": {"a": 6.999, "b": 13.451, "c": 6.474}, "sites": [["Ba", "8j", 0.1846, 0.3579, 0], ["Mn", "4a", 0, 0, 0.25], ["As", "8j", 0.2025, 0.1069, 0]], "relaxed_in": "r²SCAN+rVV10", "starting_structure": "a calculated one from the Alexandria database"}, "values": {"sites": {"Ba": {"Vzz_1e21_V_per_m2": -4.42, "asymmetry": 0.04, "isotope": "137Ba", "quadrupole_coupling_size_MHz": 25.2, "highest_NQR_line_MHz": 12.6}, "Mn": {"Vzz_1e21_V_per_m2": -0.88, "asymmetry": 0.23, "isotope": "55Mn", "quadrupole_coupling_size_MHz": 7.05, "highest_NQR_line_MHz": 2.09}, "As": {"Vzz_1e21_V_per_m2": -1.17, "asymmetry": 0.76, "Vzz_axis": "at 75° to its shortest bond (to Mn)", "isotope": "75As", "quadrupole_coupling_size_MHz": 8.81, "highest_NQR_line_MHz": 4.81}}}, "ground_state": {"method": "r²SCAN+rVV10", "program": "dft", "energy_above_hull_meV_per_atom": 0, "magnetic_order": "antiferromagnetic"}, "notes_on_the_results": {"notes": ["By Löwdin's projections, As's p orbital along the axis of Vzz holds 1.41 electrons, and the two across it 1.38 each on average. These counts move charge from anions to cations, so they compare only between sites with like neighbours, and to about 0.03 electron. In our tests an imbalance of under 0.2 electron followed the gradient poorly."]}, "run_times": {"this_property": ["r²SCAN+rVV10 single point with electric field gradients (20 atoms, 72 k-points, spin-polarised): 31 s on 16 vCPUs (AMD EPYC).", "r²SCAN+rVV10 single point (20 atoms, 72 k-points, spin-polarised): 42 s on 16 vCPUs (AMD EPYC).", "Together these used 19 vCPU-minutes."]}}